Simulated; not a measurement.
{"material": "YC₂ on 6H-SiC(000-1)", "family": "contacts to silicon carbide", "design": {"semiconductor": "6H-SiC", "face": "(000-1)", "contact": "YC2"}, "name": "YC₂ on 6H-SiC(000-1)", "semiconductor": "6H-SiC", "semiconductor_face": "(000-1)", "contact": "YC2", "contact_structure": "relaxed from COD 1532420", "contact_space_group": "I4/mmm", "spin": "none, so any magnetic order is left out", "terminating_element": null, "segregated_element": null, "method": "Periodic cells of alternating semiconductor and contact, each with two interfaces and its own orientation of the contact, which takes the strain. The learned potential PET-MAD chose each cell's endings and arrangement. Our DFT code then relaxed all but the semiconductor's middle in r²SCAN (PAW, 480 eV). A barrier joins r²SCAN's Fermi level to the bulk's HSE06 band edges through the electrostatic potential in that middle, with spin–orbit coupling in the valence edge. It is the named face's, and the interface energy is the mean of that face's and the opposite one's. The interface energy is against the bulk semiconductor and the strained contact, whose strain energy is the learned potential's, at the chemical potentials given, which are in the middle of any range that is left free, and against the pure element for any added atoms. That with no reservoir has each cell at the potentials that favour it least, of those that the two crystals allow. A relaxation has settled once its forces are under 0.12 eV/Å and the next step promises under 0.03 eV, or once they are under 0.35 eV/Å and two steps have gained under 0.03 eV.", "check_against_measurements": {"summary": "This method failed its comparison with measurements on such contacts. Against 8 published barriers of cleanly laid or reacted contacts on bare 6H-SiC, it was 0.39 eV off (root mean square), and 0.18 eV too high on average. Seven more, on oxygen-covered 3C-SiC, were 0.71 eV too low. Over all 15, the difference between two contacts was 0.51 eV off, which is worse than the 0.41 eV of predicting none, and had the right sign in only 12 of 23 pairs that differ by 0.2 eV or more. Most compounds, and interface energies, are unchecked. The calculated gaps are 0.11 to 0.14 eV under the measured ones in Hara's thesis (Kyoto University). So these values are this method's, and aren't known to be a real contact's.", "properties": {}}, "notes": ["on this polar face the barrier is rough, as the potential's slope in the semiconductor's middle is followed in a straight line to the face", "every interface is clean and at 0 K; the search lets the outer 3 to 4 Å of each crystal mix, which for a reactive metal can take up most or all of the contact, as that may be only 11 Å thick", "the search is short and can miss the lowest arrangement, and the barriers have no image lowering or band bending", "the k-mesh is shifted to leave out the zone's centre, so states at a band's very edge aren't sampled; a negative barrier means that the Fermi level lies in the band, and its size is rough", "VASP supplied the band edges' small steps from the k-mesh to the true extrema, and the spin–orbit shift", "the search could add or remove outer atoms, so the element that meets the contact needn't be the one that usually ends this face"], "electron_barrier_eV": 1.47, "hole_barrier_eV": 1.44, "hse06_band_gap_eV": 2.91, "interface_energy_J_per_m2": 1.6, "interface_energy_with_no_reservoir_J_per_m2": 1.99, "values_are": "means over the cells", "cells_without_a_result": 0, "barrier_standard_error_eV": 0.33, "barrier_standard_error_is": "from these cells' scatter", "chemical_potentials_against_the_elements_eV": {"Si": -0.38, "C": -0.34, "Y": -0.67}, "cells": [{"contact_face": "(110)", "contact_strains_percent": [2.5, -0.5], "area_angstrom2": 32.8, "formula": "C54Si37Y12", "electron_barrier_eV": 1.8, "hole_barrier_eV": 1.11, "interface_energy_J_per_m2": 1.57, "rough_electron_barrier_at_the_opposite_face_eV": 0.69, "k_mesh": [6, 4, 1], "largest_force_eV_per_angstrom": 0.068, "relaxation_settled": true, "thickest_mixed_layer_angstrom": 0.0, "contact_atoms": 30, "contact_atoms_over_3.6_angstrom_from_the_semiconductors": 23, "structure_from_the_learned_potential": {"lattice_angstrom": [[4.615, 2.664, 0.0], [-3.077, 5.329, 0.0], [3.247, -1.118, 37.733]], "species": ["C", "C", "C", "C", "Y", "Y", "Y", "Y", "C", "Si", "Si", "Si", "Si", "Si", "C", "C", "C", "C", "Si", "Si", "Si", "Si", "C", "C", "C", "C", "Si", "Si", "Si", "Si", "C", "C", "C", "C", "Si", "Si", "Si", "Si", "C", "C", "C", "C", "Si", "Si", "Si", "Si", "C", "C", "C", "C", "Si", "Si", "Si", "Si", "C", "C", "C", "C", "Si", "Si", "Si", "Si", "C", "C", "C", "C", "Si", "Si", "Si", "Si", "C", "C", "C", "C", "Si", "Si", "Si", "Si", "C", "C", "C", "C", "C", "Y", "Y", "Y", "C", "C", "C", "C", "Y", "C", "C", "Y", "Y", "C", "C", "C", "C", "Y", "Y", "C", "C"], "cartesian_positions_angstrom": [[-0.436, 3.964, -15.275], [2.667, 3.8, -15.225], [3.33, 2.674, -15.204], [-1.079, 5.091, -15.243], [1.532, 5.948, -15.311], [0.709, 1.818, -15.084], [-0.447, 4.268, -12.83], [2.97, 3.332, -12.782], [0.33, 2.012, -12.529], [1.56, 6.168, -12.303], [0.123, 1.838, -10.664], [1.524, 4.524, -10.343], [0.065, 7.014, -10.335], [-1.655, 4.399, -10.259], [3.123, 3.559, -9.969], [-0.019, 3.564, -9.86], [-1.547, 6.214, -9.821], [1.523, 6.197, -9.54], [3.097, 3.558, -7.934], [-0.007, 3.555, -7.894], [1.532, 0.893, -7.883], [1.531, 6.21, -7.728], [1.55, 2.679, -7.31], [-1.516, 2.645, -7.254], [-0.004, 0.023, -7.249], [-0.029, 5.315, -7.233], [-1.524, 2.654, -5.343], [-0.014, 5.322, -5.337], [-0.003, 0.015, -5.342], [1.546, 2.671, -5.368], [1.54, 6.217, -4.738], [1.536, 0.897, -4.727], [3.074, 3.551, -4.722], [0.007, 3.548, -4.726], [1.538, 6.217, -2.831], [1.538, 0.888, -2.831], [3.077, 3.553, -2.831], [0.0, 3.553, -2.831], [0.0, 7.105, -2.204], [0.0, 1.776, -2.204], [1.538, 4.441, -2.204], [-1.538, 4.441, -2.204], [0.0, 7.105, -0.317], [0.0, 1.776, -0.317], [1.538, 4.441, -0.317], [-1.538, 4.441, -0.317], [-1.538, 2.664, 0.307], [0.0, 5.329, 0.307], [0.0, 0.0, 0.307], [1.538, 2.664, 0.307], [-1.538, 2.664, 2.2], [0.0, 5.329, 2.2], [0.0, 0.0, 2.2], [1.538, 2.664, 2.2], [0.0, 7.105, 2.831], [0.0, 1.776, 2.831], [1.538, 4.441, 2.831], [-1.538, 4.441, 2.831], [0.001, 7.102, 4.723], [-0.001, 1.774, 4.716], [1.539, 4.44, 4.725], [-1.539, 4.438, 4.722], [1.541, 6.218, 5.357], [1.534, 0.888, 5.344], [3.078, 3.55, 5.346], [-0.0, 3.546, 5.347], [3.082, 3.55, 7.234], [1.529, 0.892, 7.231], [-0.003, 3.538, 7.237], [1.54, 6.217, 7.255], [-0.016, 5.322, 7.816], [1.551, 2.667, 7.858], [3.078, 5.306, 7.877], [-0.005, 0.013, 7.883], [-0.011, 5.292, 9.687], [1.56, 2.679, 9.754], [3.052, 5.353, 9.794], [-3.033, 5.303, 9.801], [1.522, 6.199, 10.313], [0.001, 3.567, 10.367], [-1.507, 6.226, 10.43], [3.087, 3.524, 10.569], [2.81, 3.316, 12.112], [0.136, 2.046, 12.18], [0.325, 6.271, 12.275], [2.487, 3.482, 14.462], [1.181, 5.542, 14.7], [-0.149, 2.666, 14.652], [0.528, 1.545, 14.669], [0.568, 6.674, 14.773], [-1.453, 4.708, 14.91], [2.118, 4.007, 17.28], [-1.73, 5.316, 17.367], [0.883, 6.107, 17.355], [0.15, 2.099, 17.231], [2.762, 2.9, 17.296], [-1.082, 4.196, 17.359], [-0.19, 2.672, 19.873], [0.575, 6.647, 19.933], [-1.418, 4.773, 19.968], [2.453, 3.436, 19.896], [0.456, 1.559, 19.87], [1.221, 5.536, 19.943]]}, "structure_relaxed_in_r2scan": {"lattice_angstrom": [[4.615, 2.664, 0.0], [-3.077, 5.329, 0.0], [3.388, -1.001, 37.727]], "species": ["C", "C", "C", "C", "Y", "Y", "Y", "Y", "C", "Si", "Si", "Si", "Si", "Si", "C", "C", "C", "C", "Si", "Si", "Si", "Si", "C", "C", "C", "C", "Si", "Si", "Si", "Si", "C", "C", "C", "C", "Si", "Si", "Si", "Si", "C", "C", "C", "C", "Si", "Si", "Si", "Si", "C", "C", "C", "C", "Si", "Si", "Si", "Si", "C", "C", "C", "C", "Si", "Si", "Si", "Si", "C", "C", "C", "C", "Si", "Si", "Si", "Si", "C", "C", "C", "C", "Si", "Si", "Si", "Si", "C", "C", "C", "C", "C", "Y", "Y", "Y", "C", "C", "C", "C", "Y", "C", "C", "Y", "Y", "C", "C", "C", "C", "Y", "Y", "C", "C"], "cartesian_positions_angstrom": [[-0.57, 3.872, -15.331], [2.553, 3.75, -15.232], [3.173, 2.604, -15.247], [-1.259, 4.964, -15.307], [1.355, 5.875, -15.27], [0.612, 1.736, -15.127], [-0.636, 4.112, -12.907], [2.908, 3.254, -12.774], [0.329, 1.961, -12.516], [1.356, 6.016, -12.383], [0.118, 1.819, -10.654], [1.492, 4.526, -10.366], [0.048, 6.988, -10.352], [-1.642, 4.407, -10.31], [3.096, 3.549, -9.965], [-0.014, 3.54, -9.818], [-1.552, 6.209, -9.784], [1.526, 6.202, -9.56], [3.089, 3.554, -7.948], [-0.001, 3.547, -7.901], [1.534, 0.888, -7.886], [1.532, 6.208, -7.754], [1.551, 2.672, -7.288], [-1.519, 2.644, -7.25], [-0.007, 0.018, -7.245], [-0.022, 5.312, -7.227], [-1.524, 2.653, -5.352], [-0.012, 5.32, -5.343], [-0.003, 0.013, -5.349], [1.55, 2.671, -5.369], [1.54, 6.215, -4.734], [1.536, 0.895, -4.723], [3.076, 3.551, -4.718], [0.006, 3.545, -4.722], [1.538, 6.217, -2.831], [1.538, 0.888, -2.831], [3.077, 3.553, -2.831], [0.0, 3.553, -2.831], [0.0, 7.105, -2.204], [0.0, 1.776, -2.204], [1.538, 4.441, -2.204], [-1.538, 4.441, -2.204], [0.0, 7.105, -0.317], [0.0, 1.776, -0.317], [1.538, 4.441, -0.317], [-1.538, 4.441, -0.317], [-1.538, 2.664, 0.307], [0.0, 5.329, 0.307], [0.0, 0.0, 0.307], [1.538, 2.664, 0.307], [-1.538, 2.664, 2.2], [0.0, 5.329, 2.2], [0.0, 0.0, 2.2], [1.538, 2.664, 2.2], [0.0, 7.105, 2.831], [0.0, 1.776, 2.831], [1.538, 4.441, 2.831], [-1.538, 4.441, 2.831], [0.004, 7.106, 4.725], [-0.001, 1.776, 4.719], [1.539, 4.443, 4.727], [-1.537, 4.443, 4.724], [1.546, 6.222, 5.354], [1.537, 0.894, 5.342], [3.078, 3.553, 5.344], [0.001, 3.549, 5.346], [3.086, 3.554, 7.236], [1.533, 0.897, 7.234], [-0.002, 3.542, 7.24], [1.546, 6.223, 7.254], [-0.008, 5.33, 7.813], [1.553, 2.673, 7.86], [3.082, 5.31, 7.874], [0.001, 0.019, 7.88], [-0.012, 5.291, 9.679], [1.568, 2.69, 9.76], [3.063, 5.355, 9.795], [-3.033, 5.303, 9.801], [1.532, 6.202, 10.307], [-0.002, 3.577, 10.364], [-1.503, 6.22, 10.43], [3.081, 3.526, 10.564], [2.784, 3.32, 12.133], [0.141, 2.022, 12.151], [0.34, 6.231, 12.234], [2.503, 3.438, 14.446], [1.216, 5.508, 14.715], [-0.135, 2.642, 14.659], [0.543, 1.517, 14.677], [0.595, 6.626, 14.798], [-1.417, 4.698, 14.93], [2.126, 3.998, 17.26], [-1.717, 5.312, 17.373], [0.889, 6.096, 17.406], [0.16, 2.091, 17.176], [2.772, 2.895, 17.268], [-1.081, 4.182, 17.363], [-0.22, 2.665, 19.839], [0.578, 6.668, 19.932], [-1.428, 4.784, 19.976], [2.441, 3.447, 19.877], [0.44, 1.569, 19.827], [1.202, 5.54, 19.934]]}}, {"contact_face": "(001)", "contact_strains_percent": [2.5, -1.4], "area_angstrom2": 41.0, "formula": "C67Si40Y15", "electron_barrier_eV": 1.15, "hole_barrier_eV": 1.76, "interface_energy_J_per_m2": 1.63, "rough_electron_barrier_at_the_opposite_face_eV": 1.09, "k_mesh": [6, 4, 1], "largest_force_eV_per_angstrom": 0.059, "relaxation_settled": true, "thickest_mixed_layer_angstrom": 0.0, "contact_atoms": 40, "contact_atoms_over_3.6_angstrom_from_the_semiconductors": 27, "structure_from_the_learned_potential": {"lattice_angstrom": [[4.615, 2.664, 0.0], [-6.153, 5.329, 0.0], [2.937, -0.657, 35.49]], "species": ["Y", "Y", "Y", "C", "C", "C", "C", "C", "Y", "Y", "Y", "C", "C", "C", "Si", "Si", "Si", "C", "C", "C", "C", "C", "Si", "Si", "Si", "Si", "Si", "Si", "Si", "C", "C", "C", "C", "C", "Si", "Si", "Si", "Si", "Si", "C", "C", "C", "C", "C", "Si", "Si", "Si", "Si", "Si", "C", "C", "C", "C", "C", "Si", "Si", "Si", "Si", "Si", "C", "C", "C", "C", "C", "Si", "Si", "Si", "Si", "Si", "C", "C", "C", "C", "C", "Si", "Si", "Si", "Si", "Si", "C", "C", "C", "C", "C", "Si", "Si", "Si", "Si", "Si", "C", "C", "C", "C", "C", "C", "C", "Y", "Y", "Y", "C", "C", "C", "C", "C", "Y", "Y", "Y", "C", "C", "C", "C", "C", "C", "Y", "Y", "Y", "C", "C", "C", "C", "C", "C"], "cartesian_positions_angstrom": [[1.682, 0.974, -13.701], [-1.919, 1.864, -13.496], [-0.888, 5.404, -13.485], [4.008, 2.324, -12.948], [0.41, 3.149, -12.952], [-3.228, 4.126, -12.945], [-0.935, 5.445, -11.003], [-1.918, 1.81, -11.006], [4.067, 2.362, -10.605], [-3.246, 4.185, -10.596], [0.45, 3.101, -10.601], [1.626, 0.948, -10.081], [-1.025, 5.506, -9.695], [-1.917, 1.711, -9.693], [1.576, 0.914, -8.188], [-1.464, 6.107, -7.898], [3.014, 3.675, -7.901], [-1.544, 7.992, -7.497], [-3.079, 5.338, -7.324], [1.544, 2.661, -7.32], [0.012, 5.328, -7.111], [-1.534, 2.677, -7.111], [-3.074, 3.501, -7.768], [-0.043, 3.58, -7.768], [-3.085, 5.338, -5.389], [-1.532, 2.667, -5.27], [0.005, 5.333, -5.271], [-0.001, 0.002, -5.44], [1.543, 2.654, -5.387], [1.526, 0.881, -4.769], [-3.072, 3.574, -4.695], [-1.553, 6.234, -4.743], [3.084, 3.533, -4.741], [0.021, 3.546, -4.695], [1.538, 0.888, -2.831], [-3.077, 3.553, -2.831], [-1.538, 6.217, -2.831], [3.077, 3.553, -2.831], [0.0, 3.553, -2.831], [0.0, 1.776, -2.204], [-4.615, 4.441, -2.204], [-3.077, 7.105, -2.204], [1.538, 4.441, -2.204], [-1.538, 4.441, -2.204], [0.0, 1.776, -0.317], [-4.615, 4.441, -0.317], [-3.077, 7.105, -0.317], [1.538, 4.441, -0.317], [-1.538, 4.441, -0.317], [-3.077, 5.329, 0.307], [-1.538, 2.664, 0.307], [0.0, 5.329, 0.307], [0.0, 0.0, 0.307], [1.538, 2.664, 0.307], [-3.077, 5.329, 2.2], [-1.538, 2.664, 2.2], [0.0, 5.329, 2.2], [0.0, 0.0, 2.2], [1.538, 2.664, 2.2], [0.0, 1.776, 2.831], [-4.615, 4.441, 2.831], [-3.077, 7.105, 2.831], [1.538, 4.441, 2.831], [-1.538, 4.441, 2.831], [-0.002, 1.777, 4.719], [-4.614, 4.438, 4.717], [-3.076, 7.105, 4.717], [1.537, 4.438, 4.72], [-1.537, 4.436, 4.719], [1.538, 0.887, 5.346], [-3.077, 3.551, 5.348], [-1.538, 6.214, 5.346], [3.077, 3.55, 5.347], [-0.0, 3.55, 5.354], [1.538, 0.895, 7.226], [-1.53, 6.209, 7.226], [3.069, 3.557, 7.234], [-3.074, 3.539, 7.233], [-0.009, 3.543, 7.249], [-6.151, 5.32, 7.853], [-3.081, 5.33, 7.853], [0.0, 5.33, 7.866], [1.543, 2.658, 7.867], [-1.545, 2.657, 7.872], [4.546, 2.694, 9.713], [-3.084, 5.247, 9.714], [0.082, 5.277, 9.765], [1.538, 2.753, 9.768], [-1.533, 2.663, 9.807], [0.002, 3.549, 10.373], [-1.543, 6.2, 10.39], [1.526, 0.884, 10.394], [3.093, 3.555, 10.429], [-3.063, 3.557, 10.428], [-1.566, 5.972, 11.784], [1.32, 0.968, 11.791], [3.258, 2.569, 12.782], [-3.831, 4.18, 12.782], [-0.427, 3.298, 12.775], [1.011, 1.184, 13.032], [-1.538, 5.602, 13.027], [-3.842, 4.246, 15.106], [3.305, 2.528, 15.108], [-0.237, 3.404, 15.113], [1.006, 1.177, 15.715], [-1.546, 5.597, 15.7], [2.042, 4.724, 15.828], [-3.855, 4.283, 16.404], [-0.241, 3.403, 16.412], [3.322, 2.514, 16.406], [1.019, 1.182, 18.193], [-1.548, 5.622, 18.135], [2.052, 4.738, 18.234], [-0.263, 3.414, 18.824], [3.332, 2.515, 18.817], [-3.85, 4.29, 18.817], [1.022, 1.196, 19.48], [-1.542, 5.632, 19.428], [2.05, 4.744, 19.524], [-0.262, 3.423, 21.253], [3.336, 2.521, 21.245], [-3.848, 4.311, 21.247]]}, "structure_relaxed_in_r2scan": {"lattice_angstrom": [[4.615, 2.664, 0.0], [-6.153, 5.329, 0.0], [2.936, -0.642, 35.499]], "species": ["Y", "Y", "Y", "C", "C", "C", "C", "C", "Y", "Y", "Y", "C", "C", "C", "Si", "Si", "Si", "C", "C", "C", "C", "C", "Si", "Si", "Si", "Si", "Si", "Si", "Si", "C", "C", "C", "C", "C", "Si", "Si", "Si", "Si", "Si", "C", "C", "C", "C", "C", "Si", "Si", "Si", "Si", "Si", "C", "C", "C", "C", "C", "Si", "Si", "Si", "Si", "Si", "C", "C", "C", "C", "C", "Si", "Si", "Si", "Si", "Si", "C", "C", "C", "C", "C", "Si", "Si", "Si", "Si", "Si", "C", "C", "C", "C", "C", "Si", "Si", "Si", "Si", "Si", "C", "C", "C", "C", "C", "C", "C", "Y", "Y", "Y", "C", "C", "C", "C", "C", "Y", "Y", "Y", "C", "C", "C", "C", "C", "C", "Y", "Y", "Y", "C", "C", "C", "C", "C", "C"], "cartesian_positions_angstrom": [[1.682, 0.956, -13.785], [-1.896, 1.843, -13.505], [-0.895, 5.418, -13.472], [3.995, 2.31, -12.946], [0.422, 3.146, -12.995], [-3.233, 4.121, -12.992], [-0.932, 5.394, -10.976], [-1.945, 1.837, -10.993], [4.054, 2.345, -10.606], [-3.282, 4.161, -10.64], [0.422, 3.073, -10.642], [1.61, 0.933, -10.022], [-1.07, 5.435, -9.673], [-1.981, 1.698, -9.688], [1.576, 0.912, -8.149], [-1.476, 6.101, -7.874], [3.005, 3.672, -7.88], [-1.55, 7.99, -7.485], [-3.081, 5.338, -7.296], [1.543, 2.662, -7.299], [0.021, 5.327, -7.124], [-1.532, 2.687, -7.126], [-3.069, 3.511, -7.808], [-0.035, 3.585, -7.811], [-3.084, 5.338, -5.381], [-1.533, 2.672, -5.286], [0.008, 5.331, -5.284], [-0.005, -0.001, -5.427], [1.541, 2.657, -5.383], [1.525, 0.882, -4.76], [-3.072, 3.572, -4.693], [-1.548, 6.23, -4.734], [3.082, 3.54, -4.734], [0.017, 3.548, -4.694], [1.538, 0.888, -2.831], [-3.077, 3.553, -2.831], [-1.538, 6.217, -2.831], [3.077, 3.553, -2.831], [0.0, 3.553, -2.831], [0.0, 1.776, -2.204], [-4.615, 4.441, -2.204], [-3.077, 7.105, -2.204], [1.538, 4.441, -2.204], [-1.538, 4.441, -2.204], [0.0, 1.776, -0.317], [-4.615, 4.441, -0.317], [-3.077, 7.105, -0.317], [1.538, 4.441, -0.317], [-1.538, 4.441, -0.317], [-3.077, 5.329, 0.307], [-1.538, 2.664, 0.307], [0.0, 5.329, 0.307], [0.0, 0.0, 0.307], [1.538, 2.664, 0.307], [-3.077, 5.329, 2.2], [-1.538, 2.664, 2.2], [0.0, 5.329, 2.2], [0.0, 0.0, 2.2], [1.538, 2.664, 2.2], [0.0, 1.776, 2.831], [-4.615, 4.441, 2.831], [-3.077, 7.105, 2.831], [1.538, 4.441, 2.831], [-1.538, 4.441, 2.831], [-0.002, 1.778, 4.72], [-4.615, 4.439, 4.719], [-3.078, 7.106, 4.719], [1.536, 4.439, 4.72], [-1.538, 4.437, 4.72], [1.536, 0.887, 5.345], [-3.077, 3.552, 5.345], [-1.54, 6.215, 5.346], [3.076, 3.552, 5.345], [-0.0, 3.552, 5.353], [1.538, 0.896, 7.229], [-1.532, 6.211, 7.229], [3.068, 3.559, 7.234], [-3.074, 3.54, 7.234], [-0.011, 3.546, 7.251], [-6.153, 5.321, 7.851], [-3.083, 5.331, 7.853], [-0.001, 5.333, 7.864], [1.542, 2.66, 7.864], [-1.547, 2.658, 7.873], [4.54, 2.698, 9.716], [-3.087, 5.241, 9.72], [0.086, 5.282, 9.767], [1.543, 2.756, 9.768], [-1.537, 2.664, 9.813], [0.009, 3.555, 10.374], [-1.545, 6.197, 10.376], [1.52, 0.889, 10.381], [3.089, 3.553, 10.438], [-3.069, 3.558, 10.441], [-1.543, 5.961, 11.766], [1.312, 0.991, 11.776], [3.302, 2.544, 12.8], [-3.831, 4.231, 12.824], [-0.438, 3.284, 12.746], [1.05, 1.179, 13.035], [-1.524, 5.628, 13.02], [-3.836, 4.266, 15.132], [3.303, 2.549, 15.106], [-0.274, 3.398, 15.104], [1.024, 1.168, 15.633], [-1.549, 5.633, 15.621], [2.048, 4.744, 15.888], [-3.841, 4.3, 16.435], [-0.241, 3.402, 16.404], [3.328, 2.532, 16.407], [1.025, 1.194, 18.163], [-1.529, 5.628, 18.066], [2.065, 4.733, 18.273], [-0.257, 3.422, 18.807], [3.347, 2.508, 18.8], [-3.833, 4.285, 18.84], [1.036, 1.185, 19.449], [-1.533, 5.633, 19.363], [2.061, 4.733, 19.563], [-0.249, 3.403, 21.213], [3.338, 2.537, 21.209], [-3.848, 4.309, 21.246]]}}], "notes_on_the_results": {"notes": ["the search could add or remove atoms at the chemical potentials given, as if from a reservoir, and the interface energy includes what that gained; had the two crystals been their only source, with pure elements left over, the same cells would give 1.99 J/m², or less if those elements reacted in turn"]}, "run_times": ["structure search with the learned potential PET-MAD, 2 runs (103 to 122 atoms): 511 to 600 s each on 16 vCPUs (AMD EPYC).", "r²SCAN relaxation in our DFT code, 2 runs (103 to 122 atoms): 98 to 144 s each on 16 vCPUs (Intel Xeon).", "r²SCAN single point in our DFT code (103 atoms): 266 s on 16 vCPUs (Intel Xeon).", "r²SCAN single point in our DFT code (122 atoms): 105 s on 16 vCPUs (Intel Xeon)."]}